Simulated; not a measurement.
{"formula": "La4Co3MnO12", "space_group": "P-1", "property": "a calculation that gave no result", "of": {"calculation": "magnetocrystalline anisotropy", "settings": {"functional": "r2SCAN", "self-consistent": false}}, "method": {"name": "magnetocrystalline anisotropy, for the crystal as relaxed in r²SCAN+U (U = 2.3 eV on Co and 1.7 eV on Mn)", "program": "dft"}, "notes": ["The remaining notes are on the crystal's structure and ground state.", "In our tests on oxides, the gap in r²SCAN with a U missed measured ones by 0.5 eV on average, and was about as often too wide as too narrow.", "r²SCAN+U can choose the wrong magnetic order, or give one to a crystal that really has none."], "structure": {"cell": {"a": 5.512, "b": 5.493, "c": 7.739, "alpha": 89.95, "beta": 89.69, "gamma": 89.82}, "sites": [["La", "2i", 0.0053, 0.5258, 0.7526], ["La", "2i", 0.4949, 0.0248, 0.7513], ["Co", "1a", 0, 0, 0], ["Co", "1b", 0, 0, 0.5], ["Co", "1e", 0.5, 0.5, 0], ["Mn", "1h", 0.5, 0.5, 0.5], ["O", "2i", 0.0665, 0.006, 0.243], ["O", "2i", 0.2211, 0.2664, 0.9644], ["O", "2i", 0.2322, 0.2861, 0.5357], ["O", "2i", 0.2644, 0.7778, 0.9646], ["O", "2i", 0.2884, 0.7705, 0.5374], ["O", "2i", 0.4322, 0.5093, 0.2581]], "relaxed_in": "r²SCAN+U (U = 2.3 eV on Co and 1.7 eV on Mn)", "starting_structure": "a guess, made by putting other elements into another crystal's structure, and relaxing or resizing it with learned potentials"}, "ground_state": {"method": "r²SCAN+U", "program": "dft", "energy_above_hull_meV_per_atom": 3, "magnetic_order": "ferromagnetic"}, "notes_on_the_results": {"notes": ["The anisotropy is not settled, since the spins' response to spin–orbit coupling comes out unstable. An unstable response may be the method's fault, or the calculated collinear order may be no minimum."]}, "run_times": {"this_calculation": ["r²SCAN single point with force-theorem magnetic anisotropy, stopped by an error, 3 runs (20 atoms, 64 k-points, spin-polarised): 1.9 to 4.0 min each on 16 vCPUs (AMD EPYC), summing to 7.8 min."]}}